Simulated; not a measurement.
{"material": "amorphous Ga₀.₇Al₀.₃O₁.₀₉N₀.₂₇ on GaN", "family": "amorphous insulators on GaN and silicon carbide", "design": {"channel": "GaN", "host": "Ga", "guest": "Al", "share": 0.3, "nitrogen": 0.2}, "what": "one periodic stack of amorphous Ga₀.₇Al₀.₃O₁.₀₉N₀.₂₇ and GaN(0001), with two interfaces", "formula": "Al17Ga160H18N137O69", "method": "Quenched from the melt with the learned potential PET-MAD, and partly relaxed in r²SCAN with the channel's inner planes held. The barriers use this stack's line-up, HSE06 edges for the channel, and dielectric-dependent PBE0 edges for the vibrating glass. The channel is two mirrored halves, whose backs are capped with hydrogen and face each other across a gap.", "check_against_measurements": {"summary": "Barriers for holes were compared with 18 photoemission values from three groups, mostly of simple oxides on GaN. A change of insulator within one group's values was 0.63 eV off, against 1.03 eV for predicting no change, but among the metal oxides alone it was hardly better than predicting no change. Barriers for electrons failed the same check (1.6 eV off, no better than no change), and oxynitrides, the interface's own dipole and the other properties are unchecked.", "properties": {"barrier for holes": {"bar": "missed, with an error in a change of 0.63 eV, where 0.5 was allowed and predicting no change gives 1.03", "least_change_taken_as_resolved": "0.65 eV"}}, "failed": {"barrier for electrons": "an error in a change of 1.63 eV, against a bar of 0.50 and 1.60 for predicting no change"}}, "known_limit": "Against 12 measured cases on GaN and SiC, ten of this method's conduction edges were within about 0.8 eV, as often high as low. MgO's was about 3 eV too low, and that of an oxide of Al and Ti 1.5 eV too high. So a change in the barrier for electrons between insulators was no better than predicting none.", "caveats": ["By our own rule, a cell is partly crystallised if its cations' strongest Bragg peak is over half a perfect crystal's. Glassy ones have 0.15 to 0.4 of it, and some lie between.", "The hybrid's gaps of these glasses can miss those of real films by about 2 eV either way. Silica's is 9.9 eV against a measured 8.9 (Afanas'ev and Stesmans, 2000), and MgO's barriers on GaN are 2.3 eV for holes and 0.1 for electrons, against a measured 1.2 and 2.8 (Supardan and colleagues, 2019)."], "against_photoemission": "This very pair wasn't compared. In the check's Ga₂O₃ on GaN, the insulator's conduction edge over the channel's valence edge is 0.38 eV below one group's measured value, and the barrier for holes is within 0.1 eV of one group's measured value. Nitrogen moves the valence edge, and this design may miss by another amount.", "quench_ps": 13.8, "partly_crystallised": false, "strongest_bragg_peak_of_the_cations": 0.295, "barriers_ev": {"electrons": 0.726, "holes": 0.459}, "r2scan_gap_at_one_k_point_ev": 1.248, "largest_force_left_ev_angstrom": 0.041, "structure_from_learned_potential": {"lattice_angstrom": [[9.567, 5.524, 0.0], [-9.567, 5.524, 0.0], [0.0, 0.0, 47.837]], "sites_fractional": [["Ga", 0.0005, 0.4996, 0.5872], ["Ga", 0.1706, 0.8345, 0.5868], ["Ga", 0.9982, 0.9991, 0.5855], ["Ga", 0.1707, 0.3365, 0.5799], ["Ga", 0.3311, 0.6667, 0.5878], ["Ga", 0.3342, 0.1621, 0.5869], ["Ga", 0.5016, 0.5014, 0.5865], ["Ga", 0.6708, 0.8324, 0.5827], ["Ga", 0.5079, 0.0015, 0.5856], ["Ga", 0.6658, 0.3403, 0.5877], ["Ga", 0.8439, 0.6678, 0.5862], ["Ga", 0.8356, 0.1724, 0.5882], ["N", 0.1643, 0.6659, 0.5729], ["N", 0.3384, 0.9994, 0.5729], ["N", 0.1685, 0.1672, 0.5733], ["N", 0.337, 0.5034, 0.5725], ["N", 0.5001, 0.8308, 0.5729], ["N", 0.4962, 0.3323, 0.5732], ["N", 0.6717, 0.663, 0.5729], ["N", 0.8359, 0.0067, 0.5727], ["N", 0.6702, 0.1739, 0.5738], ["N", 0.835, 0.4968, 0.5727], ["N", 0.0064, 0.8379, 0.5725], ["N", 0.0021, 0.3339, 0.5732], ["Ga", 0.166, 0.6666, 0.5325], ["Ga", 0.3337, 0.9995, 0.5323], ["Ga", 0.1672, 0.1653, 0.5316], ["Ga", 0.3355, 0.5024, 0.5314], ["Ga", 0.499, 0.8329, 0.5321], ["Ga", 0.4998, 0.333, 0.5325], ["Ga", 0.6676, 0.6654, 0.532], ["Ga", 0.8342, 0.002, 0.532], ["Ga", 0.6672, 0.1683, 0.5328], ["Ga", 0.8333, 0.4991, 0.5323], ["Ga", 0.001, 0.8333, 0.5321], ["Ga", 0.9984, 0.3335, 0.5317], ["N", 0.0, 0.5, 0.5189], ["N", 0.1667, 0.8333, 0.5189], ["N", 0.0, 0.0, 0.5189], ["N", 0.1667, 0.3333, 0.5189], ["N", 0.3333, 0.6667, 0.5189], ["N", 0.3333, 0.1667, 0.5189], ["N", 0.5, 0.5, 0.5189], ["N", 0.6667, 0.8333, 0.5189], ["N", 0.5, 0.0, 0.5189], ["N", 0.6667, 0.3333, 0.5189], ["N", 0.8333, 0.6667, 0.5189], ["N", 0.8333, 0.1667, 0.5189], ["Ga", 0.0, 0.5, 0.4779], ["Ga", 0.1667, 0.8333, 0.4779], ["Ga", 0.0, 0.0, 0.4779], ["Ga", 0.1667, 0.3333, 0.4779], ["Ga", 0.3333, 0.6667, 0.4779], ["Ga", 0.3333, 0.1667, 0.4779], ["Ga", 0.5, 0.5, 0.4779], ["Ga", 0.6667, 0.8333, 0.4779], ["Ga", 0.5, 0.0, 0.4779], ["Ga", 0.6667, 0.3333, 0.4779], ["Ga", 0.8333, 0.6667, 0.4779], ["Ga", 0.8333, 0.1667, 0.4779], ["N", 0.1667, 0.6667, 0.4646], ["N", 0.3333, 1.0, 0.4646], ["N", 0.1667, 0.1667, 0.4646], ["N", 0.3333, 0.5, 0.4646], ["N", 0.5, 0.8333, 0.4646], ["N", 0.5, 0.3333, 0.4646], ["N", 0.6667, 0.6667, 0.4646], ["N", 0.8333, 1.0, 0.4646], ["N", 0.6667, 0.1667, 0.4646], ["N", 0.8333, 0.5, 0.4646], ["N", 0.0, 0.8333, 0.4646], ["N", 1.0, 0.3333, 0.4646], ["Ga", 0.1667, 0.6667, 0.4236], ["Ga", 0.3333, 1.0, 0.4236], ["Ga", 0.1667, 0.1667, 0.4236], ["Ga", 0.3333, 0.5, 0.4236], ["Ga", 0.5, 0.8333, 0.4236], ["Ga", 0.5, 0.3333, 0.4236], ["Ga", 0.6667, 0.6667, 0.4236], ["Ga", 0.8333, 1.0, 0.4236], ["Ga", 0.6667, 0.1667, 0.4236], ["Ga", 0.8333, 0.5, 0.4236], ["Ga", 0.0, 0.8333, 0.4236], ["Ga", 1.0, 0.3333, 0.4236], ["N", 0.0, 0.5, 0.4103], ["N", 0.1667, 0.8333, 0.4103], ["N", 0.0, 0.0, 0.4103], ["N", 0.1667, 0.3333, 0.4103], ["N", 0.3333, 0.6667, 0.4103], ["N", 0.3333, 0.1667, 0.4103], ["N", 0.5, 0.5, 0.4103], ["N", 0.6667, 0.8333, 0.4103], ["N", 0.5, 0.0, 0.4103], ["N", 0.6667, 0.3333, 0.4103], ["N", 0.8333, 0.6667, 0.4103], ["N", 0.8333, 0.1667, 0.4103], ["Ga", 0.0, 0.5, 0.3694], ["Ga", 0.1667, 0.8333, 0.3694], ["Ga", 0.0, 0.0, 0.3694], ["Ga", 0.1667, 0.3333, 0.3694], ["Ga", 0.3333, 0.6667, 0.3694], ["Ga", 0.3333, 0.1667, 0.3694], ["Ga", 0.5, 0.5, 0.3694], ["Ga", 0.6667, 0.8333, 0.3694], ["Ga", 0.5, 0.0, 0.3694], ["Ga", 0.6667, 0.3333, 0.3694], ["Ga", 0.8333, 0.6667, 0.3694], ["Ga", 0.8333, 0.1667, 0.3694], ["N", 0.1667, 0.6667, 0.356], ["N", 0.3333, 1.0, 0.356], ["N", 0.1667, 0.1667, 0.356], ["N", 0.3333, 0.5, 0.356], ["N", 0.5, 0.8333, 0.356], ["N", 0.5, 0.3333, 0.356], ["N", 0.6667, 0.6667, 0.356], ["N", 0.8333, 1.0, 0.356], ["N", 0.6667, 0.1667, 0.356], ["N", 0.8333, 0.5, 0.356], ["N", 0.0, 0.8333, 0.356], ["N", 1.0, 0.3333, 0.356], ["H", 0.3333, 1.0, 0.3347], ["H", 0.1667, 0.1667, 0.3347], ["H", 0.3333, 0.5, 0.3347], ["H", 0.5, 0.8333, 0.3347], ["H", 0.6667, 0.6667, 0.3347], ["H", 0.6667, 0.1667, 0.3347], ["H", 0.8333, 0.5, 0.3347], ["H", 0.0, 0.8333, 0.3347], ["H", 1.0, 0.3333, 0.3347], ["Ga", 0.0044, 0.5001, 0.0001], ["Ga", 0.1784, 0.838, 0.9999], ["Ga", 0.0058, 0.0021, 0.9999], ["Ga", 0.1669, 0.3339, 0.9997], ["Ga", 0.3408, 0.6682, 0.9985], ["Ga", 0.3393, 0.1735, 0.0014], ["Ga", 0.4999, 0.4999, 0.0033], ["Ga", 0.6685, 0.8284, 0.0005], ["Ga", 0.5081, 0.0064, 0.9974], ["Ga", 0.6719, 0.3434, 0.0006], ["Ga", 0.8416, 0.6674, 0.9991], ["Ga", 0.8358, 0.1656, 0.0014], ["N", 0.1728, 0.6662, 0.0126], ["N", 0.344, 0.0074, 0.0132], ["N", 0.1674, 0.1684, 0.0138], ["N", 0.3302, 0.5, 0.0138], ["N", 0.5048, 0.8372, 0.0127], ["N", 0.5043, 0.3365, 0.0154], ["N", 0.6745, 0.6667, 0.0135], ["N", 0.8361, 0.9971, 0.0128], ["N", 0.6709, 0.1716, 0.0127], ["N", 0.8422, 0.5053, 0.014], ["N", 0.0061, 0.8358, 0.0126], ["N", 0.0017, 0.333, 0.0135], ["Ga", 0.1676, 0.6664, 0.0538], ["Ga", 0.3355, 0.0012, 0.054], ["Ga", 0.1666, 0.167, 0.0544], ["Ga", 0.3319, 0.5002, 0.0545], ["Ga", 0.5001, 0.8342, 0.0537], ["Ga", 0.5006, 0.3333, 0.0553], ["Ga", 0.6687, 0.6671, 0.0544], ["Ga", 0.8338, 0.9993, 0.0542], ["Ga", 0.6662, 0.1668, 0.0538], ["Ga", 0.8345, 0.5008, 0.0545], ["Ga", 0.0008, 0.8335, 0.0538], ["Ga", 0.0005, 0.3336, 0.0544], ["N", 0.0, 0.5, 0.0677], ["N", 0.1667, 0.8333, 0.0677], ["N", 0.0, 0.0, 0.0677], ["N", 0.1667, 0.3333, 0.0677], ["N", 0.3333, 0.6667, 0.0677], ["N", 0.3333, 0.1667, 0.0677], ["N", 0.5, 0.5, 0.0677], ["N", 0.6667, 0.8333, 0.0677], ["N", 0.5, 0.0, 0.0677], ["N", 0.6667, 0.3333, 0.0677], ["N", 0.8333, 0.6667, 0.0677], ["N", 0.8333, 0.1667, 0.0677], ["Ga", 0.0, 0.5, 0.1086], ["Ga", 0.1667, 0.8333, 0.1086], ["Ga", 0.0, 0.0, 0.1086], ["Ga", 0.1667, 0.3333, 0.1086], ["Ga", 0.3333, 0.6667, 0.1086], ["Ga", 0.3333, 0.1667, 0.1086], ["Ga", 0.5, 0.5, 0.1086], ["Ga", 0.6667, 0.8333, 0.1086], ["Ga", 0.5, 0.0, 0.1086], ["Ga", 0.6667, 0.3333, 0.1086], ["Ga", 0.8333, 0.6667, 0.1086], ["Ga", 0.8333, 0.1667, 0.1086], ["N", 0.1667, 0.6667, 0.122], ["N", 0.3333, 1.0, 0.122], ["N", 0.1667, 0.1667, 0.122], ["N", 0.3333, 0.5, 0.122], ["N", 0.5, 0.8333, 0.122], ["N", 0.5, 0.3333, 0.122], ["N", 0.6667, 0.6667, 0.122], ["N", 0.8333, 1.0, 0.122], ["N", 0.6667, 0.1667, 0.122], ["N", 0.8333, 0.5, 0.122], ["N", 0.0, 0.8333, 0.122], ["N", 1.0, 0.3333, 0.122], ["Ga", 0.1667, 0.6667, 0.1629], ["Ga", 0.3333, 1.0, 0.1629], ["Ga", 0.1667, 0.1667, 0.1629], ["Ga", 0.3333, 0.5, 0.1629], ["Ga", 0.5, 0.8333, 0.1629], ["Ga", 0.5, 0.3333, 0.1629], ["Ga", 0.6667, 0.6667, 0.1629], ["Ga", 0.8333, 1.0, 0.1629], ["Ga", 0.6667, 0.1667, 0.1629], ["Ga", 0.8333, 0.5, 0.1629], ["Ga", 0.0, 0.8333, 0.1629], ["Ga", 1.0, 0.3333, 0.1629], ["N", 0.0, 0.5, 0.1763], ["N", 0.1667, 0.8333, 0.1763], ["N", 0.0, 0.0, 0.1763], ["N", 0.1667, 0.3333, 0.1763], ["N", 0.3333, 0.6667, 0.1763], ["N", 0.3333, 0.1667, 0.1763], ["N", 0.5, 0.5, 0.1763], ["N", 0.6667, 0.8333, 0.1763], ["N", 0.5, 0.0, 0.1763], ["N", 0.6667, 0.3333, 0.1763], ["N", 0.8333, 0.6667, 0.1763], ["N", 0.8333, 0.1667, 0.1763], ["Ga", 0.0, 0.5, 0.2172], ["Ga", 0.1667, 0.8333, 0.2172], ["Ga", 0.0, 0.0, 0.2172], ["Ga", 0.1667, 0.3333, 0.2172], ["Ga", 0.3333, 0.6667, 0.2172], ["Ga", 0.3333, 0.1667, 0.2172], ["Ga", 0.5, 0.5, 0.2172], ["Ga", 0.6667, 0.8333, 0.2172], ["Ga", 0.5, 0.0, 0.2172], ["Ga", 0.6667, 0.3333, 0.2172], ["Ga", 0.8333, 0.6667, 0.2172], ["Ga", 0.8333, 0.1667, 0.2172], ["N", 0.1667, 0.6667, 0.2305], ["N", 0.3333, 1.0, 0.2305], ["N", 0.1667, 0.1667, 0.2305], ["N", 0.3333, 0.5, 0.2305], ["N", 0.5, 0.8333, 0.2305], ["N", 0.5, 0.3333, 0.2305], ["N", 0.6667, 0.6667, 0.2305], ["N", 0.8333, 1.0, 0.2305], ["N", 0.6667, 0.1667, 0.2305], ["N", 0.8333, 0.5, 0.2305], ["N", 0.0, 0.8333, 0.2305], ["N", 1.0, 0.3333, 0.2305], ["H", 0.3333, 1.0, 0.2519], ["H", 0.1667, 0.1667, 0.2519], ["H", 0.3333, 0.5, 0.2519], ["H", 0.5, 0.8333, 0.2519], ["H", 0.6667, 0.6667, 0.2519], ["H", 0.6667, 0.1667, 0.2519], ["H", 0.8333, 0.5, 0.2519], ["H", 0.0, 0.8333, 0.2519], ["H", 1.0, 0.3333, 0.2519], ["O", 0.5671, 0.5494, 0.9202], ["O", 0.0827, 0.8446, 0.7223], ["Ga", 0.3891, 0.5492, 0.7935], ["N", 0.1569, 0.6489, 0.7632], ["O", 0.3153, 0.6963, 0.7114], ["O", 0.83, 0.185, 0.6268], ["Al", 0.6542, 0.4242, 0.7386], ["Al", 0.827, 0.2702, 0.8229], ["Ga", 0.2969, 0.1159, 0.8275], ["O", 0.483, 0.5135, 0.966], ["O", 0.4881, 0.2828, 0.8253], ["O", 0.9638, 0.4607, 0.7217], ["O", 0.0612, 0.9382, 0.6707], ["Ga", 0.3462, 0.7531, 0.7538], ["Ga", 0.0106, 0.9326, 0.7921], ["O", 0.9763, 0.4635, 0.9609], ["Ga", 0.5777, 0.6748, 0.6449], ["Al", 0.52, 0.6584, 0.9432], ["O", 0.8361, 0.1436, 0.9624], ["Al", 0.5037, 0.3665, 0.792], ["N", 0.3569, 0.0043, 0.6802], ["N", 0.7512, 0.0219, 0.8567], ["Al", 0.9178, 0.3362, 0.6525], ["O", 0.692, 0.8351, 0.6205], ["N", 0.1975, 0.8501, 0.9614], ["Ga", 0.8051, 0.3457, 0.7016], ["N", 0.9914, 0.3051, 0.9017], ["O", 0.0524, 0.8555, 0.908], ["Ga", 0.4621, 0.3307, 0.6412], ["O", 0.4246, 0.8201, 0.8653], ["Ga", 0.373, 0.0003, 0.6412], ["O", 0.3109, 0.4871, 0.884], ["O", 0.6488, 0.3934, 0.6243], ["Ga", 0.6389, 0.395, 0.8486], ["Ga", 0.4099, 0.2189, 0.8889], ["O", 0.5368, 0.6596, 0.7017], ["Al", 0.7815, 0.5363, 0.6459], ["O", 0.5194, 0.7956, 0.658], ["Al", 0.8011, 0.0419, 0.6992], ["N", 0.5288, 0.0117, 0.955], ["Ga", 0.1369, 0.2795, 0.8056], ["N", 0.4458, 0.6633, 0.7622], ["Ga", 0.1521, 0.3024, 0.8875], ["O", 0.8118, 0.9797, 0.6645], ["Ga", 0.0402, 0.8441, 0.9478], ["O", 0.1264, 0.3018, 0.9599], ["Ga", 0.9972, 0.9559, 0.7224], ["N", 0.3314, 0.1445, 0.6267], ["O", 0.7303, 0.9731, 0.911], ["Ga", 0.8665, 0.1074, 0.8884], ["Ga", 0.6039, 0.0726, 0.7329], ["O", 0.2008, 0.2427, 0.6608], ["O", 0.0088, 0.1361, 0.7111], ["N", 0.1266, 0.1027, 0.8144], ["O", 0.8947, 0.6705, 0.6224], ["O", 0.846, 0.8593, 0.8186], ["Ga", 0.5185, 0.3878, 0.9444], ["O", 0.4996, 0.7197, 0.9068], ["Ga", 0.9555, 0.1627, 0.75], ["Al", 0.0794, 0.7144, 0.8965], ["Al", 0.1568, 0.0849, 0.6464], ["O", 0.5329, 0.0107, 0.6249], ["Al", 0.1818, 0.1824, 0.9488], ["O", 0.5509, 0.555, 0.8074], ["O", 0.7763, 0.2881, 0.9238], ["N", 0.4451, 0.9608, 0.7569], ["Al", 0.5096, 0.5568, 0.8863], ["O", 0.1643, 0.9243, 0.7748], ["Ga", 0.1417, 0.2976, 0.6903], ["Ga", 0.099, 0.495, 0.7868], ["Ga", 0.6167, 0.8641, 0.8756], ["O", 0.1373, 0.7456, 0.8623], ["Ga", 0.4532, 0.1845, 0.6972], ["Al", 0.4823, 0.7851, 0.6936], ["Ga", 0.1208, 0.5627, 0.7013], ["O", 0.2132, 0.8332, 0.625], ["O", 0.7634, 0.5664, 0.8322], ["N", 0.4986, 0.2411, 0.92], ["Al", 0.3242, 0.2999, 0.743], ["O", 0.2158, 0.2021, 0.9119], ["O", 0.8288, 0.2094, 0.6822], ["Ga", 0.3207, 0.0388, 0.7552], ["O", 0.7854, 0.1038, 0.736], ["Al", 0.8472, 0.4974, 0.9449], ["Ga", 0.9663, 0.3054, 0.9428], ["Ga", 0.867, 0.3757, 0.8911], ["Ga", 0.4322, 0.559, 0.7313], ["Ga", 0.3105, 0.8942, 0.8549], ["O", 0.7741, 0.3362, 0.8562], ["N", 0.6247, 0.2523, 0.7208], ["O", 0.0422, 0.0098, 0.9596], ["O", 0.4982, 0.4289, 0.7367], ["Ga", 0.8346, 0.5452, 0.7974], ["O", 0.3394, 0.2291, 0.965], ["Ga", 0.3277, 0.6676, 0.8897], ["N", 0.2907, 0.061, 0.8673], ["O", 0.008, 0.995, 0.6238], ["O", 0.7697, 0.5733, 0.7206], ["N", 0.6724, 0.3739, 0.9621], ["Ga", 0.7206, 0.6827, 0.7015], ["O", 0.5035, 0.3425, 0.6774], ["O", 0.6836, 0.1614, 0.8036], ["Al", 0.695, 0.6856, 0.8281], ["O", 0.3378, 0.3463, 0.7792], ["O", 0.4779, 0.5014, 0.6258], ["Ga", 0.0669, 0.7467, 0.7576], ["O", 0.3016, 0.145, 0.727], ["O", 0.9547, 0.2186, 0.8238], ["O", 0.1286, 0.6902, 0.6735], ["N", 0.2212, 0.4765, 0.8127], ["O", 0.0128, 0.4892, 0.6259], ["O", 0.8338, 0.4342, 0.666], ["O", 0.6156, 0.6938, 0.8607], ["O", 0.3763, 0.6905, 0.9592], ["O", 0.062, 0.3099, 0.771], ["Ga", 0.6768, 0.9808, 0.6415], ["O", 0.6016, 0.9573, 0.7033], ["Ga", 0.6832, 0.9819, 0.9467], ["Al", 0.1621, 0.6547, 0.6383], ["O", 0.2591, 0.3863, 0.7213], ["O", 0.9226, 0.7189, 0.7814], ["Ga", 0.5071, 0.0681, 0.7939], ["O", 0.925, 0.5541, 0.9078], ["N", 0.0312, 0.1083, 0.8722], ["O", 0.9203, 0.4408, 0.8042], ["O", 0.8824, 0.6694, 0.9593], ["O", 0.9833, 0.012, 0.7592], ["O", 0.233, 0.7243, 0.9127], ["Ga", 0.1705, 0.8672, 0.687], ["Al", 0.609, 0.2048, 0.9406], ["N", 0.7363, 0.6713, 0.6618], ["O", 0.3618, 0.9844, 0.8204], ["O", 0.0912, 0.4202, 0.6744], ["O", 0.6612, 0.814, 0.9609], ["Ga", 0.9136, 0.0394, 0.8378], ["O", 0.6762, 0.4345, 0.776], ["O", 0.8158, 0.8716, 0.7116], ["Ga", 0.1234, 0.0217, 0.8871], ["Ga", 0.3391, 0.8321, 0.9458], ["Ga", 0.8795, 0.8604, 0.6506], ["O", 0.2979, 0.6375, 0.6244], ["O", 0.5114, 0.4039, 0.8724], ["O", 0.4433, 0.1854, 0.7778]]}, "structure_after_r2scan": {"lattice_angstrom": [[9.567, 5.524, 0.0], [-9.567, 5.524, 0.0], [0.0, 0.0, 47.837]], "sites_fractional": [["Ga", 0.9972, 0.4979, 0.5875], ["Ga", 0.1678, 0.8332, 0.5869], ["Ga", 0.9949, 0.998, 0.5858], ["Ga", 0.1682, 0.3359, 0.5804], ["Ga", 0.3272, 0.6649, 0.5882], ["Ga", 0.3302, 0.1607, 0.5873], ["Ga", 0.4985, 0.5001, 0.5867], ["Ga", 0.6674, 0.8311, 0.5832], ["Ga", 0.5042, 0.0007, 0.5862], ["Ga", 0.6625, 0.3395, 0.588], ["Ga", 0.8407, 0.6669, 0.5867], ["Ga", 0.8325, 0.1714, 0.5888], ["N", 0.1613, 0.6645, 0.5729], ["N", 0.3356, 0.9985, 0.5731], ["N", 0.1652, 0.166, 0.5734], ["N", 0.3345, 0.5028, 0.5726], ["N", 0.4969, 0.8303, 0.5732], ["N", 0.4931, 0.3311, 0.5733], ["N", 0.6689, 0.6624, 0.5731], ["N", 0.8325, 0.0053, 0.5729], ["N", 0.6669, 0.1726, 0.5741], ["N", 0.8322, 0.4962, 0.5729], ["N", 0.0036, 0.8368, 0.5727], ["N", 0.9995, 0.3328, 0.5733], ["Ga", 0.1657, 0.6664, 0.5326], ["Ga", 0.3336, 0.9994, 0.5325], ["Ga", 0.1669, 0.1653, 0.5319], ["Ga", 0.3352, 0.5023, 0.5317], ["Ga", 0.4986, 0.8329, 0.5324], ["Ga", 0.4995, 0.333, 0.5327], ["Ga", 0.6675, 0.6653, 0.5323], ["Ga", 0.8338, 0.0019, 0.5323], ["Ga", 0.6668, 0.1682, 0.533], ["Ga", 0.8331, 0.4992, 0.5326], ["Ga", 0.0008, 0.8332, 0.5323], ["Ga", 0.9981, 0.3334, 0.532], ["N", 0.0, 0.5, 0.5189], ["N", 0.1667, 0.8333, 0.5189], ["N", 0.0, 0.0, 0.5189], ["N", 0.1667, 0.3333, 0.5189], ["N", 0.3333, 0.6667, 0.5189], ["N", 0.3333, 0.1667, 0.5189], ["N", 0.5, 0.5, 0.5189], ["N", 0.6667, 0.8333, 0.5189], ["N", 0.5, 0.0, 0.5189], ["N", 0.6667, 0.3333, 0.5189], ["N", 0.8333, 0.6667, 0.5189], ["N", 0.8333, 0.1667, 0.5189], ["Ga", 0.0, 0.5, 0.4779], ["Ga", 0.1667, 0.8333, 0.4779], ["Ga", 0.0, 0.0, 0.4779], ["Ga", 0.1667, 0.3333, 0.4779], ["Ga", 0.3333, 0.6667, 0.4779], ["Ga", 0.3333, 0.1667, 0.4779], ["Ga", 0.5, 0.5, 0.4779], ["Ga", 0.6667, 0.8333, 0.4779], ["Ga", 0.5, 0.0, 0.4779], ["Ga", 0.6667, 0.3333, 0.4779], ["Ga", 0.8333, 0.6667, 0.4779], ["Ga", 0.8333, 0.1667, 0.4779], ["N", 0.1667, 0.6667, 0.4646], ["N", 0.3333, 1.0, 0.4646], ["N", 0.1667, 0.1667, 0.4646], ["N", 0.3333, 0.5, 0.4646], ["N", 0.5, 0.8333, 0.4646], ["N", 0.5, 0.3333, 0.4646], ["N", 0.6667, 0.6667, 0.4646], ["N", 0.8333, 1.0, 0.4646], ["N", 0.6667, 0.1667, 0.4646], ["N", 0.8333, 0.5, 0.4646], ["N", 0.0, 0.8333, 0.4646], ["N", 1.0, 0.3333, 0.4646], ["Ga", 0.1667, 0.6667, 0.4236], ["Ga", 0.3333, 1.0, 0.4236], ["Ga", 0.1667, 0.1667, 0.4236], ["Ga", 0.3333, 0.5, 0.4236], ["Ga", 0.5, 0.8333, 0.4236], ["Ga", 0.5, 0.3333, 0.4236], ["Ga", 0.6667, 0.6667, 0.4236], ["Ga", 0.8333, 1.0, 0.4236], ["Ga", 0.6667, 0.1667, 0.4236], ["Ga", 0.8333, 0.5, 0.4236], ["Ga", 0.0, 0.8333, 0.4236], ["Ga", 1.0, 0.3333, 0.4236], ["N", 0.0, 0.5, 0.4103], ["N", 0.1667, 0.8333, 0.4103], ["N", 0.0, 0.0, 0.4103], ["N", 0.1667, 0.3333, 0.4103], ["N", 0.3333, 0.6667, 0.4103], ["N", 0.3333, 0.1667, 0.4103], ["N", 0.5, 0.5, 0.4103], ["N", 0.6667, 0.8333, 0.4103], ["N", 0.5, 0.0, 0.4103], ["N", 0.6667, 0.3333, 0.4103], ["N", 0.8333, 0.6667, 0.4103], ["N", 0.8333, 0.1667, 0.4103], ["Ga", 0.0, 0.5, 0.3694], ["Ga", 0.1667, 0.8333, 0.3694], ["Ga", 0.0, 0.0, 0.3694], ["Ga", 0.1667, 0.3333, 0.3694], ["Ga", 0.3333, 0.6667, 0.3694], ["Ga", 0.3333, 0.1667, 0.3694], ["Ga", 0.5, 0.5, 0.3694], ["Ga", 0.6667, 0.8333, 0.3694], ["Ga", 0.5, 0.0, 0.3694], ["Ga", 0.6667, 0.3333, 0.3694], ["Ga", 0.8333, 0.6667, 0.3694], ["Ga", 0.8333, 0.1667, 0.3694], ["N", 0.1667, 0.6667, 0.356], ["N", 0.3333, 1.0, 0.356], ["N", 0.1667, 0.1667, 0.356], ["N", 0.3333, 0.5, 0.356], ["N", 0.5, 0.8333, 0.356], ["N", 0.5, 0.3333, 0.356], ["N", 0.6667, 0.6667, 0.356], ["N", 0.8333, 1.0, 0.356], ["N", 0.6667, 0.1667, 0.356], ["N", 0.8333, 0.5, 0.356], ["N", 0.0, 0.8333, 0.356], ["N", 1.0, 0.3333, 0.356], ["H", 0.3333, 1.0, 0.3347], ["H", 0.1667, 0.1667, 0.3347], ["H", 0.3333, 0.5, 0.3347], ["H", 0.5, 0.8333, 0.3347], ["H", 0.6667, 0.6667, 0.3347], ["H", 0.6667, 0.1667, 0.3347], ["H", 0.8333, 0.5, 0.3347], ["H", 0.0, 0.8333, 0.3347], ["H", 1.0, 0.3333, 0.3347], ["Ga", 0.0008, 0.4977, 0.9999], ["Ga", 0.1744, 0.8364, 0.9999], ["Ga", 0.0027, 0.0004, 1.0], ["Ga", 0.1637, 0.332, 0.9994], ["Ga", 0.3375, 0.6666, 0.9986], ["Ga", 0.3355, 0.172, 0.0013], ["Ga", 0.4967, 0.4982, 0.0029], ["Ga", 0.6651, 0.8264, 0.0004], ["Ga", 0.5043, 0.0044, 0.9974], ["Ga", 0.668, 0.3415, 0.0005], ["Ga", 0.8382, 0.665, 0.9991], ["Ga", 0.833, 0.1642, 0.0013], ["N", 0.1694, 0.6644, 0.0125], ["N", 0.3406, 0.0061, 0.0132], ["N", 0.1642, 0.1669, 0.0139], ["N", 0.3273, 0.4984, 0.0138], ["N", 0.502, 0.8357, 0.0129], ["N", 0.5008, 0.3351, 0.0154], ["N", 0.6714, 0.6649, 0.0134], ["N", 0.8331, 0.9954, 0.0129], ["N", 0.6681, 0.17, 0.0128], ["N", 0.8391, 0.5031, 0.0141], ["N", 0.0026, 0.834, 0.0128], ["N", 0.9992, 0.3314, 0.0135], ["Ga", 0.1673, 0.666, 0.0536], ["Ga", 0.3352, 0.0012, 0.0539], ["Ga", 0.1663, 0.167, 0.0544], ["Ga", 0.3315, 0.4999, 0.0544], ["Ga", 0.4999, 0.8341, 0.0537], ["Ga", 0.5002, 0.3332, 0.0551], ["Ga", 0.6683, 0.6669, 0.0543], ["Ga", 0.8336, 0.9991, 0.0541], ["Ga", 0.6658, 0.1667, 0.0538], ["Ga", 0.8342, 0.5007, 0.0544], ["Ga", 0.0002, 0.8332, 0.0538], ["Ga", 0.0003, 0.3335, 0.0543], ["N", 0.0, 0.5, 0.0677], ["N", 0.1667, 0.8333, 0.0677], ["N", 0.0, 0.0, 0.0677], ["N", 0.1667, 0.3333, 0.0677], ["N", 0.3333, 0.6667, 0.0677], ["N", 0.3333, 0.1667, 0.0677], ["N", 0.5, 0.5, 0.0677], ["N", 0.6667, 0.8333, 0.0677], ["N", 0.5, 0.0, 0.0677], ["N", 0.6667, 0.3333, 0.0677], ["N", 0.8333, 0.6667, 0.0677], ["N", 0.8333, 0.1667, 0.0677], ["Ga", 0.0, 0.5, 0.1086], ["Ga", 0.1667, 0.8333, 0.1086], ["Ga", 0.0, 0.0, 0.1086], ["Ga", 0.1667, 0.3333, 0.1086], ["Ga", 0.3333, 0.6667, 0.1086], ["Ga", 0.3333, 0.1667, 0.1086], ["Ga", 0.5, 0.5, 0.1086], ["Ga", 0.6667, 0.8333, 0.1086], ["Ga", 0.5, 0.0, 0.1086], ["Ga", 0.6667, 0.3333, 0.1086], ["Ga", 0.8333, 0.6667, 0.1086], ["Ga", 0.8333, 0.1667, 0.1086], ["N", 0.1667, 0.6667, 0.122], ["N", 0.3333, 1.0, 0.122], ["N", 0.1667, 0.1667, 0.122], ["N", 0.3333, 0.5, 0.122], ["N", 0.5, 0.8333, 0.122], ["N", 0.5, 0.3333, 0.122], ["N", 0.6667, 0.6667, 0.122], ["N", 0.8333, 1.0, 0.122], ["N", 0.6667, 0.1667, 0.122], ["N", 0.8333, 0.5, 0.122], ["N", 0.0, 0.8333, 0.122], ["N", 1.0, 0.3333, 0.122], ["Ga", 0.1667, 0.6667, 0.1629], ["Ga", 0.3333, 1.0, 0.1629], ["Ga", 0.1667, 0.1667, 0.1629], ["Ga", 0.3333, 0.5, 0.1629], ["Ga", 0.5, 0.8333, 0.1629], ["Ga", 0.5, 0.3333, 0.1629], ["Ga", 0.6667, 0.6667, 0.1629], ["Ga", 0.8333, 1.0, 0.1629], ["Ga", 0.6667, 0.1667, 0.1629], ["Ga", 0.8333, 0.5, 0.1629], ["Ga", 0.0, 0.8333, 0.1629], ["Ga", 1.0, 0.3333, 0.1629], ["N", 0.0, 0.5, 0.1763], ["N", 0.1667, 0.8333, 0.1763], ["N", 0.0, 0.0, 0.1763], ["N", 0.1667, 0.3333, 0.1763], ["N", 0.3333, 0.6667, 0.1763], ["N", 0.3333, 0.1667, 0.1763], ["N", 0.5, 0.5, 0.1763], ["N", 0.6667, 0.8333, 0.1763], ["N", 0.5, 0.0, 0.1763], ["N", 0.6667, 0.3333, 0.1763], ["N", 0.8333, 0.6667, 0.1763], ["N", 0.8333, 0.1667, 0.1763], ["Ga", 0.0, 0.5, 0.2172], ["Ga", 0.1667, 0.8333, 0.2172], ["Ga", 0.0, 0.0, 0.2172], ["Ga", 0.1667, 0.3333, 0.2172], ["Ga", 0.3333, 0.6667, 0.2172], ["Ga", 0.3333, 0.1667, 0.2172], ["Ga", 0.5, 0.5, 0.2172], ["Ga", 0.6667, 0.8333, 0.2172], ["Ga", 0.5, 0.0, 0.2172], ["Ga", 0.6667, 0.3333, 0.2172], ["Ga", 0.8333, 0.6667, 0.2172], ["Ga", 0.8333, 0.1667, 0.2172], ["N", 0.1667, 0.6667, 0.2305], ["N", 0.3333, 1.0, 0.2305], ["N", 0.1667, 0.1667, 0.2305], ["N", 0.3333, 0.5, 0.2305], ["N", 0.5, 0.8333, 0.2305], ["N", 0.5, 0.3333, 0.2305], ["N", 0.6667, 0.6667, 0.2305], ["N", 0.8333, 1.0, 0.2305], ["N", 0.6667, 0.1667, 0.2305], ["N", 0.8333, 0.5, 0.2305], ["N", 0.0, 0.8333, 0.2305], ["N", 1.0, 0.3333, 0.2305], ["H", 0.3333, 1.0, 0.2519], ["H", 0.1667, 0.1667, 0.2519], ["H", 0.3333, 0.5, 0.2519], ["H", 0.5, 0.8333, 0.2519], ["H", 0.6667, 0.6667, 0.2519], ["H", 0.6667, 0.1667, 0.2519], ["H", 0.8333, 0.5, 0.2519], ["H", 0.0, 0.8333, 0.2519], ["H", 1.0, 0.3333, 0.2519], ["O", 0.5585, 0.5467, 0.9197], ["O", 0.0669, 0.8385, 0.7225], ["Ga", 0.3716, 0.5407, 0.7939], ["N", 0.1425, 0.6433, 0.7637], ["O", 0.3022, 0.6921, 0.7117], ["O", 0.825, 0.1858, 0.627], ["Al", 0.6387, 0.4186, 0.7392], ["Al", 0.8119, 0.2635, 0.8232], ["Ga", 0.2805, 0.1086, 0.8276], ["O", 0.4769, 0.5116, 0.9658], ["O", 0.4705, 0.2759, 0.8257], ["O", 0.9493, 0.4593, 0.7218], ["O", 0.0491, 0.9336, 0.6707], ["Ga", 0.3316, 0.7477, 0.7542], ["Ga", 0.9928, 0.9229, 0.7926], ["O", 0.9678, 0.4577, 0.9611], ["Ga", 0.5664, 0.6701, 0.6455], ["Al", 0.5124, 0.6559, 0.9429], ["O", 0.8297, 0.1401, 0.9625], ["Al", 0.487, 0.3595, 0.7924], ["N", 0.3433, 0.0019, 0.6806], ["N", 0.738, 0.0148, 0.8568], ["Al", 0.9068, 0.3327, 0.653], ["O", 0.6812, 0.8312, 0.621], ["N", 0.1908, 0.8473, 0.9616], ["Ga", 0.7909, 0.3413, 0.7019], ["N", 0.9805, 0.2994, 0.9017], ["O", 0.0419, 0.8496, 0.9084], ["Ga", 0.4552, 0.3278, 0.6414], ["O", 0.4123, 0.8162, 0.8657], ["Ga", 0.3627, 0.9973, 0.6419], ["O", 0.2974, 0.4819, 0.8842], ["O", 0.6416, 0.3916, 0.6244], ["Ga", 0.6216, 0.3861, 0.849], ["Ga", 0.3921, 0.212, 0.8898], ["O", 0.5231, 0.6543, 0.7023], ["Al", 0.7725, 0.5349, 0.6463], ["O", 0.508, 0.7911, 0.6586], ["Al", 0.788, 0.0376, 0.6998], ["N", 0.5211, 0.0084, 0.9556], ["Ga", 0.12, 0.2724, 0.8062], ["N", 0.4306, 0.6578, 0.7629], ["Ga", 0.1398, 0.296, 0.8869], ["O", 0.8004, 0.9765, 0.665], ["Ga", 0.0329, 0.8399, 0.9478], ["O", 0.1192, 0.2972, 0.9599], ["Ga", 0.9816, 0.9497, 0.7234], ["N", 0.3229, 0.1424, 0.6271], ["O", 0.7179, 0.9687, 0.9113], ["Ga", 0.8533, 0.1005, 0.8883], ["Ga", 0.589, 0.0674, 0.7331], ["O", 0.1886, 0.238, 0.6618], ["O", 0.9945, 0.1304, 0.7119], ["N", 0.1077, 0.0935, 0.8152], ["O", 0.8859, 0.6703, 0.6231], ["O", 0.8297, 0.8501, 0.819], ["Ga", 0.5119, 0.386, 0.9437], ["O", 0.4867, 0.7149, 0.9071], ["Ga", 0.9395, 0.1557, 0.7507], ["Al", 0.0691, 0.7089, 0.8968], ["Al", 0.1469, 0.0822, 0.6469], ["O", 0.5242, 0.0083, 0.6256], ["Al", 0.1755, 0.179, 0.9484], ["O", 0.5349, 0.547, 0.8074], ["O", 0.7676, 0.2857, 0.9242], ["N", 0.4296, 0.9552, 0.757], ["Al", 0.4956, 0.5501, 0.8861], ["O", 0.1473, 0.9175, 0.775], ["Ga", 0.1271, 0.2923, 0.691], ["Ga", 0.0843, 0.4894, 0.7875], ["Ga", 0.6033, 0.8575, 0.8755], ["O", 0.1258, 0.739, 0.8626], ["Ga", 0.4393, 0.1814, 0.698], ["Al", 0.4692, 0.78, 0.6942], ["Ga", 0.1075, 0.5593, 0.7018], ["O", 0.2065, 0.8307, 0.6251], ["O", 0.746, 0.5576, 0.8326], ["N", 0.4882, 0.2353, 0.9201], ["Al", 0.3078, 0.294, 0.7436], ["O", 0.2083, 0.1986, 0.9116], ["O", 0.8156, 0.2052, 0.6827], ["Ga", 0.3045, 0.0316, 0.7555], ["O", 0.7708, 0.0995, 0.7363], ["Al", 0.8393, 0.4915, 0.9447], ["Ga", 0.9586, 0.301, 0.9424], ["Ga", 0.856, 0.3696, 0.8909], ["Ga", 0.418, 0.5541, 0.732], ["Ga", 0.2977, 0.8893, 0.855], ["O", 0.7587, 0.3288, 0.8567], ["N", 0.6107, 0.248, 0.7214], ["O", 0.0373, 0.0067, 0.9599], ["O", 0.4823, 0.4228, 0.7377], ["Ga", 0.8181, 0.5368, 0.7978], ["O", 0.3321, 0.2259, 0.9651], ["Ga", 0.3153, 0.6623, 0.8895], ["N", 0.2767, 0.054, 0.8676], ["O", 0.999, 0.9949, 0.624], ["O", 0.7539, 0.5686, 0.7214], ["N", 0.6643, 0.3711, 0.9621], ["Ga", 0.7068, 0.678, 0.702], ["O", 0.4923, 0.339, 0.6777], ["O", 0.6662, 0.1558, 0.8044], ["Al", 0.6786, 0.6773, 0.8281], ["O", 0.3199, 0.3386, 0.7798], ["O", 0.4696, 0.498, 0.6258], ["Ga", 0.051, 0.7397, 0.7579], ["O", 0.2862, 0.1398, 0.7274], ["O", 0.9391, 0.2117, 0.8244], ["O", 0.1191, 0.688, 0.6736], ["N", 0.2049, 0.4694, 0.8135], ["O", 0.0047, 0.4885, 0.6262], ["O", 0.8224, 0.4308, 0.6662], ["O", 0.5999, 0.6862, 0.8607], ["O", 0.3693, 0.6878, 0.9595], ["O", 0.0456, 0.3031, 0.7716], ["Ga", 0.663, 0.9733, 0.6424], ["O", 0.5881, 0.9526, 0.7035], ["Ga", 0.6754, 0.979, 0.9469], ["Al", 0.1541, 0.6523, 0.6387], ["O", 0.2443, 0.3814, 0.7218], ["O", 0.9061, 0.7102, 0.7817], ["Ga", 0.4909, 0.0619, 0.794], ["O", 0.9161, 0.549, 0.908], ["N", 0.017, 0.1011, 0.8727], ["O", 0.9047, 0.4335, 0.8047], ["O", 0.8772, 0.6648, 0.9597], ["O", 0.9641, 0.0035, 0.7599], ["O", 0.223, 0.7201, 0.9132], ["Ga", 0.1575, 0.8633, 0.6875], ["Al", 0.5994, 0.2006, 0.9405], ["N", 0.7248, 0.6679, 0.6624], ["O", 0.3451, 0.9768, 0.8203], ["O", 0.0782, 0.4157, 0.6749], ["O", 0.6535, 0.811, 0.9611], ["Ga", 0.9007, 0.0327, 0.8378], ["O", 0.6595, 0.4256, 0.7766], ["O", 0.8012, 0.8669, 0.712], ["Ga", 0.1087, 0.0131, 0.8867], ["Ga", 0.3314, 0.8283, 0.9458], ["Ga", 0.8687, 0.8575, 0.6511], ["O", 0.2889, 0.6331, 0.6246], ["O", 0.4948, 0.3957, 0.8731], ["O", 0.4252, 0.1781, 0.7784]]}, "definitions": "The barrier for holes is the channel's valence edge less the insulator's, and that for electrons is the insulator's conduction edge less the channel's. By our own rule, the glass's valence edge passes over one filled level for every 20 anions, which in oxides usually puts it 0.2 to 0.7 eV under the highest, and with nitrogen can put it further. Its conduction edge passes over up to as many empty levels that are spread over fewer than ten atoms.", "run_times": ["r²SCAN and HSE06 on the channel's crystal (4 atoms): 11 s on 16 vCPUs (Intel Xeon).", "melt, quench and vibrations of the glass with PET-MAD, 6 runs (125 atoms): 2,813 to 3,602 s each on 4 vCPUs (AMD EPYC).", "r²SCAN relaxation of the glass in the DFT code, 6 runs (125 atoms): 126 to 528 s each on 16 vCPUs (AMD EPYC, Intel Xeon).", "levels of the glass in the DFT code, once with HSE06 and twice with dielectric-dependent PBE0, 6 runs (125 atoms): 304 to 1,065 s each on 16 vCPUs (AMD EPYC, Intel Xeon).", "melt and quench of the insulator on the channel with PET-MAD, 10 runs (311 atoms): 1,189 to 2,128 s each on 16 vCPUs (AMD EPYC).", "r²SCAN relaxation of the stack in the DFT code, 10 runs (401 atoms): 389 to 1,259 s each on 16 vCPUs (AMD EPYC, Intel Xeon)."]}